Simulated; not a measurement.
{"formula": "MgZn2TeO6", "space_group": "C2/c", "property": "spin–orbit splittings at the band edges", "method": {"name": "r²SCAN with spin–orbit coupling", "program": "dft", "known_error": "In our tests on 11 semiconductors with no atom heavier than tellurium, r²SCAN's split-off energies were typically 5% under the measured ones (in Carrier and Wei, arXiv:cond-mat/0403409), while its gaps are usually too narrow, and its spin splittings have had only one test against measurement (Sakano et al., arXiv:1205.3005)."}, "notes": ["The bands, and so the gap, were made self-consistent with spin–orbit coupling, with no atom moved.", "The crystal has an inversion, which with time reversal keeps every level twofold, so no band's spins are split.", "Coordinates of k are in the reciprocal axes of the conventional cell.", "The remaining notes are on the crystal's structure and ground state.", "The gap of an oxide of Zn, Cd, In or tetravalent Sn in r²SCAN is often half the real one."], "caution": "The crystal's structure or ground state is in some doubt; see the notes after the results.", "structure": {"cell": {"a": 10.676, "b": 8.865, "c": 5.637, "beta": 110.11}, "sites": [["Mg", "4e", 0, 0.0944, 0.25], ["Zn", "8f", 0.2052, 0.4227, 0.1463], ["Te", "4e", 0, 0.7435, 0.25], ["O", "8f", 0.0877, 0.2493, 0.1061], ["O", "8f", 0.1054, 0.089, 0.6781], ["O", "8f", 0.1362, 0.4029, 0.7661]], "relaxed_in": "r²SCAN", "starting_structure": "a calculated one from the Alexandria database"}, "values": {"r²SCAN_gap_without_the_coupling_eV": 2.42, "r²SCAN_gap_with_the_coupling_eV": 2.42, "valence_top_at": "zone-boundary point k = (1, 0, 0)", "conduction_bottom_at": "Γ", "valence_spin_splitting_meV": 0, "valence_spin_splitting_coefficient_α_eV_Å": 0, "conduction_spin_splitting_meV": 0, "conduction_spin_splitting_coefficient_α_eV_Å": 0}, "ground_state": {"method": "r²SCAN", "program": "dft", "energy_above_hull_meV_per_atom": 89, "magnetic_order": "none"}, "notes_on_the_results": {"notes": ["Without the coupling, neither edge is a threefold level that lies clear of the other bands, so no split-off energy is given.", "The remaining notes are on the crystal's structure and ground state.", "The crystal lies 89 meV per atom above another structure of this formula, one built by analogy with a form of Zn₂CoTeO₆, in space group C2/c too but with its atoms arranged differently."]}, "run_times": {"this_property": ["r²SCAN+SOC single point with band energies (20 atoms, 36 k-points, with a search for the band edges over many further k-points): 14 s on 16 vCPUs (AMD EPYC)."]}}